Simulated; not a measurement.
{"formula": "C10H18CaCl2N2O4", "space_group": "P2_1/c", "property": "orbital make-up of the electronic states", "method": {"name": "r²SCAN+rVV10, with Löwdin's projections of the states", "program": "our DFT code", "known_error": "In our tests on 61 crystals, our DFT code and VASP agreed within 0.05 eV on a centre and 1 point on a share nine times in ten, but another choice of orbitals often changes a share by 10 to 60% of itself, and typically moves a centre by 0.1 eV, or by 0.3 for an early metal's d and 0.7 for a metal's p."}, "notes": ["Our DFT code projects the states on free atoms' orbitals, made orthogonal by Löwdin's method, and our own script averages over energy, so counts and shares are approximate.", "A shell's centre is the mean energy of the middle 80% of its filled states, over all its element's atoms, and its marks are the means around their 10% and 90% points. Its count includes its share of the bonds, so a formally empty shell has one too.", "What a shell has below the lowest energy that is counted, as in the 2s bands of N, O and F, is left out, so its count can be short.", "Energies are from the valence-band top, and states are counted down to −12 eV. A shell may have gaps between its marks, so its centre is a mean and needn't be a level. Weight in a distant band can pull a mark far out, and the centre too.", "The shares of the highest filled and the lowest empty state are means over any states that are degenerate with them. Those within 0.3 eV can differ, since a flatter band nearby can outweigh that state.", "The rest of the states lies in shells that aren't named, such as most elements' outer s, or in no orbital, as between the atoms. Most metals' empty p shells aren't projected on, so their neighbours' counts and shares take in part of that weight.", "The empty d shell of Ca is projected on for the shares, and not for the counts.", "The d shell of Ca is wide enough to take in part of the neighbours' states, so its weight in the filled states can be too high.", "The remaining notes are on the crystal's structure and ground state.", "The gap in r²SCAN+rVV10 is typically 20 to 30% too narrow, by our tests."], "values": {"filled_shells": {"C 2p": {"electrons_per_atom": 2.7, "centre_eV": -4.49, "lower_mark_eV": -8.7, "upper_mark_eV": -2.1}, "O 2p": {"electrons_per_atom": 4.8, "centre_eV": -2.5, "lower_mark_eV": -6.3, "upper_mark_eV": -0.2}, "N 2p": {"electrons_per_atom": 3.6, "centre_eV": -6.68, "lower_mark_eV": -9.2, "upper_mark_eV": -3.5}, "H 1s": {"electrons_per_atom": 0.7, "centre_eV": -5.07, "lower_mark_eV": -9.5, "upper_mark_eV": -2.3}, "Cl 3p": {"electrons_per_atom": 5.7, "centre_eV": -0.44, "lower_mark_eV": -1.0, "upper_mark_eV": -0.1}}, "shares_within_0.3_eV_of_the_valence_band_top_percent": {"Cl 3p": 52, "O 2p": 38, "C 2p": 5, "H 1s": 1, "N 2p": 1, "Ca 3d": 1, "the rest": 2}, "shares_within_0.3_eV_of_the_conduction_band_bottom_percent": {"C 2p": 48, "O 2p": 25, "Ca 3d": 9, "H 1s": 8, "Cl 3p": 1, "the rest": 9}, "shares_of_the_highest_filled_state_percent": {"O 2p": 52, "Cl 3p": 34, "C 2p": 9, "H 1s": 1, "N 2p": 1, "the rest": 2}, "shares_of_the_lowest_empty_state_percent": {"C 2p": 43, "O 2p": 22, "Ca 3d": 21, "H 1s": 8, "Cl 3p": 1, "the rest": 5}}, "structure": {"cell": {"a": 10.581, "b": 9.197, "c": 7.417, "beta": 107.44}, "sites": [["Ca", "2a", 0, 0, 0], ["C", "4e", 0.0906, 0.1393, 0.633], ["C", "4e", 0.2011, 0.1018, 0.5473], ["C", "4e", 0.3306, 0.1812, 0.6454], ["C", "4e", 0.3755, 0.5686, 0.2077], ["C", "4e", 0.3998, 0.078, 0.8053], ["O", "4e", 0.0477, 0.2335, 0.1085], ["O", "4e", 0.052, 0.0404, 0.7212], ["N", "4e", 0.2355, 0.5571, 0.0784], ["H", "4e", 0.1648, 0.1224, 0.396], ["H", "4e", 0.1698, 0.6032, 0.1396], ["H", "4e", 0.2261, 0.606, 0.9493], ["H", "4e", 0.3119, 0.2097, 0.1895], ["H", "4e", 0.3533, 0.0802, 0.9185], ["H", "4e", 0.3896, 0.1914, 0.5477], ["H", "4e", 0.3818, 0.6623, 0.2991], ["H", "4e", 0.4394, 0.585, 0.1181], ["H", "4e", 0.5054, 0.1001, 0.8635], ["Cl", "4e", 0.2551, 0.5877, 0.6718]], "relaxed_in": "r²SCAN+rVV10", "starting_structure": "a measured one from the Crystallography Open Database"}, "ground_state": {"method": "r²SCAN+rVV10", "program": "our DFT code", "energy_above_hull_meV_per_atom": 113, "magnetic_order": "none"}, "run_times": {"this_property": ["Our DFT code, r²SCAN+rVV10 single point with density of states, 2 runs (74 atoms, 36 k-points, 288-point k-mesh for the density of states): 1.9 to 2.1 min each on 16 vCPUs (AMD EPYC).", "Of these, the runs added for the analysis of the shells (methods run: r²SCAN+rVV10) used 33 vCPU-minutes.", "Of these, the runs added for the analysis of the band edges (methods run: r²SCAN+rVV10) used 31 vCPU-minutes.", "A calculation may also rest on runs that weren't added for it."]}}